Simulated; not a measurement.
{"formula": "MgGeN2", "space_group": "I-42d", "property": "point defect", "of": {"defect": "Ge on Mg's site"}, "method": {"name": "DD-RSH-CAM supercell at one k-point, with the atoms held where r²SCAN left them after a search in PBEsol, and corrected for its size", "program": "VASP 6.6.1, with our DFT code for the band gap and the permittivities, and pydefect 0.10.1 for the correction"}, "notes": ["Charges from +2 to −2 were calculated, in a supercell of 80 atoms whose images lie 9.8 Å apart. There, at one mean-value k-point, away from Γ, VASP relaxed 17 defect structures with PBEsol, and then, with r²SCAN, the best at each charge that the defect held. A relaxation stops, often at its first step in the second functional, once it is predicted to gain under 4 meV more in the first or 8 meV in the second, and that gain is counted. One that runs out of steps may have up to 50 meV left. The size correction (after Kumagai and Oba) uses a static permittivity of 8.3 to 9.7 by axis.", "Only the nearest neighbours are listed, so longer bonds may be left out.", "The remaining notes are on the crystal's structure and ground state.", "The gap in r²SCAN is typically 20 to 30% too narrow, by our tests."], "caution": "Some of these results are doubtful; see the notes after them.", "values": {"host_band_gap_eV": 4.62, "stable_charges": [2, 0], "further_charges_may_be_stable": true, "transition_levels": [{"charges": "+2/0", "above_valence_band_eV": 3.9, "below_conduction_band_eV": 0.71}]}, "structure": {"cell": {"a": 4.681, "c": 8.559}, "sites": [["Mg", "4a", 0, 0, 0], ["Ge", "4b", 0, 0, 0.5], ["N", "8d", 0.2889, 0.25, 0.125]], "relaxed_in": "r²SCAN", "starting_structure": "a calculated one from the Alexandria database"}, "ground_state": {"method": "r²SCAN", "program": "our DFT code", "energy_above_hull_meV_per_atom": 27, "magnetic_order": "none"}, "notes_on_the_results": {"notes": ["VASP then ran DD-RSH-CAM on six of the defect's structures and on the perfect cell, with the atoms held. Those are the states that were stable in r²SCAN or might become so, and the hybrid hasn't tested any other charge. The valence-band top is the perfect cell's highest level, moved by r²SCAN's step from its k-point to the true top, and the gap of 4.6 eV is DD-RSH-CAM's by our DFT code. DD-RSH-CAM's share of exact exchange falls from 100% at short range to 21% at long range, which is the inverse of the crystal's electronic permittivity, and is half way between at 0.3 Å.", "As the Fermi level rises through the gap, the defect's charge goes from +2 to 0. (+2/0) lies 3.90 eV above the valence-band top and 0.71 eV below the conduction-band bottom. It takes more than one electron at once, but there the charge +1 lies 0.06 eV higher, so near that a negative U isn't shown. No negative state was found to be stable in the gap (though the crossing (0/−1) lies only 0.16 eV inside the conduction band).", "Counting from the valence-band top, the study from r²SCAN's energies, in HSE06's gap of 4.0 eV, has (+2/+1) at 2.98 eV; (+1/0) unsettled at 3.60 eV. That puts (+2/+1) 0.97 eV below HSE06's conduction-band bottom. That study's energy at a charge of +1 isn't plain r²SCAN's, whose self-interaction tends to spread a carrier. The trapped electron's energy is taken from its orbital, as calculated in the same structure without that carrier. Not all of that study's levels are settled.", "At a charge of +2, it has 4 N at 1.93 Å, where Mg had 4 N at 2.08 Å. At a charge of 0, it has 4 N at 2.16 to 2.28 Å, where Mg had 4 N at 2.08 Å.", "With self-interaction taken out, the study in r²SCAN traps an electron 0.97 eV from the conduction-band bottom, at a charge of +1. Methods can differ by half an eV or more on such a carrier, even on one structure.", "The remaining notes are on the crystal's structure and ground state.", "The crystal lies 27 meV per atom above another structure of this formula, one from the Materials Project in space group Pna2_1."], "on_the_method": {"known_error": "This sort of defect wasn't checked systematically, but donors' levels deeper than 0.1 eV were 0.4 eV from measured ones on average, and anion vacancies' 0.2 eV."}}, "run_times": {"this_property": ["Our DFT code, r²SCAN DFPT permittivity and Born charges with their ground state (8 atoms, 5×5×5 k-mesh, further k-points of its own for the field's response): 15 s on 4 vCPUs (AMD EPYC).", "Our DFT code, RPA@r²SCAN dielectric matrix at one q-point with its ground state (8 atoms, 9 k-points, 842 empty bands, 150 eV screening cutoff): 26 s on 4 vCPUs (AMD EPYC).", "Our DFT code, DD-RSH-CAM single point (8 atoms, 75 k-points): 12 s on 16 vCPUs (AMD EPYC).", "Our DFT code, DD-RSH-CAM's screened stand-in single point with band energies (8 atoms, 75 k-points, bands at 2 k-points): 21 s on 16 vCPUs (AMD EPYC).", "Our DFT code, r²SCAN single point (8 atoms, 5×5×5 k-mesh): 5 s on 4 vCPUs (AMD EPYC).", "Our DFT code, HSE06 single point with band energies (8 atoms, 75 k-points, bands at 2 k-points): 18 s on 16 vCPUs (AMD EPYC).", "Our DFT code, r²SCAN single point with band energies (8 atoms, 6×6×6 k-mesh, bands at 4 k-points): 6 s on 4 vCPUs (AMD EPYC).", "Our DFT code, r²SCAN DFPT Γ-point phonons, permittivity and Born charges with their ground state (8 atoms, 5×5×5 k-mesh, further k-points of its own for the field's response): 35 s on 4 vCPUs (AMD EPYC).", "pydefect, finite-size charge corrections, 28 runs: 2 to 4 s each on 4 vCPUs, summing to 70 s.", "Its runs, timed or not, include those on the perfect crystal, and the semilocal search for the defect's structures."]}}